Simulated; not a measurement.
{"formula": "NaCl", "space_group": "Fm-3m", "property": "Seebeck coefficient against doping and temperature", "of": {"carriers": "holes"}, "method": {"name": "Boltzmann equation at a constant relaxation time, on HSE06's bands with spin–orbit coupling, as our own script fitted them to its levels and r²SCAN's", "program": "The DFT code and BoltzTraP2 26.3.1", "known_error": "In our only tests with gaps over 1 eV in r²SCAN, on three oxides and TiCoSb, whose gaps reach 2.2 eV, it fell short of all 14 measured coefficients, typically by a third."}, "notes": ["BoltzTraP2 interpolated the bands from 67 k-points that symmetry leaves distinct, and misses further points near the edges by about 1 meV.", "Each mass is that of one parabolic band with as many holes and the same conductivity or Seebeck coefficient.", "While one sign of carrier conducts, the coefficient depends on how the relaxation time changes with energy, and not on its length. The second set of values has scattering in proportion to the density of states, which in doped crystals missed measurements by more, nearly always falling short, and sometimes had the wrong sign.", "Doping only moves the Fermi level in the static crystal's bands, which is crude at 10²¹ per cm³. Phonon drag and polarons are left out, and whether the crystal can be so doped or so heated isn't calculated.", "The remaining notes are on the crystal's structure and ground state.", "The gap of a halide in r²SCAN is typically 25 to 35% too narrow, by our tests."], "caution": "Some of these results are doubtful; see the notes after them.", "structure": {"cell": {"a": 5.608}, "sites": [["Na", "4a", 0, 0, 0], ["Cl", "4b", 0.5, 0.5, 0.5]], "relaxed_in": "r²SCAN", "starting_structure": "a measured one from the Crystallography Open Database"}, "values": {"net_doping_per_cm3": [1e+18, 1e+19, 1e+20, 1e+21], "seebeck_coefficient_microvolt_per_K": {"300 K": [687, 489, 295, 135], "600 K": [813, 615, 418, 235], "900 K": [884, 686, 488, 297]}, "seebeck_coefficient_with_scattering_by_density_of_states_microvolt_per_K": {"300 K": [616, 419, 226, 71], "600 K": [723, 525, 329, 150], "900 K": [794, 596, 398, 211]}, "conductivity_over_relaxation_time_1e18_per_ohm_m_s": {"300 K": [0.0089, 0.089, 0.88, 7.9], "600 K": [0.0078, 0.078, 0.78, 7.5], "900 K": [0.0073, 0.073, 0.72, 7.1]}, "fermi_level_below_the_valence_band_top_eV": {"300 K": [-0.14, -0.08, -0.02, 0.07], "600 K": [-0.35, -0.23, -0.11, 0.03], "900 K": [-0.58, -0.4, -0.22, -0.03]}, "conductivity_mass_in_electron_masses": {"300 K": [3.2, 3.2, 3.2, 3.6], "600 K": [3.6, 3.6, 3.6, 3.7], "900 K": [3.9, 3.9, 3.9, 3.9]}, "seebeck_mass_in_electron_masses": {"300 K": [4.5, 4.5, 4.5, 5.3], "600 K": [5.9, 5.9, 6.0, 6.5], "900 K": [6.9, 6.9, 6.9, 7.1]}, "highest_power_factor_over_relaxation_time_1e10_W_per_m_K2_s": {"300 K": 14, "600 K": 42, "900 K": 63}, "doping_at_that_power_factor_per_cm3": {"300 K": 1e+21, "600 K": 1e+21, "900 K": 1e+21}, "seebeck_coefficient_at_that_power_factor_microvolt_per_K": {"300 K": 135, "600 K": 235, "900 K": 297}, "gap_of_these_bands_eV": 6.51}, "ground_state": {"method": "r²SCAN", "program": "dft", "energy_above_hull_meV_per_atom": 0, "magnetic_order": "none"}, "notes_on_the_results": {"notes": ["The bands are r²SCAN's, corrected by a fit to HSE06's own levels at 58 k-points. Near the edges the fit misses a point that is left out of it by about 1 meV, on average.", "The bands have a gap of 6.51 eV, against a gap of 5.93 eV in r²SCAN with spin–orbit coupling.", "Within 0.3 eV of their top, the valence bands have maxima at Γ (one valley, shared by 2 bands) and at Γ (one valley, 0.14 eV lower).", "The highest power factor is sought among the dopings of 10¹⁷ to 10²¹ per cm³ that give the coefficient the carriers' own sign, and leave the Fermi level within 0.5 eV of the gap. At 300, 600 and 900 K it is still rising at one of those limits."]}, "run_times": {"this_property": ["r²SCAN+SOC single point with band energies, 4 runs (2 atoms, 6×6×6 k-mesh): from 5 s (bands at 8 k-points) to 6 s (bands at 34 k-points) on 4 vCPUs (AMD EPYC), summing to 22 s.", "Gaussian-process model of a hybrid's correction to the bands, 3 runs: 1 s each on 4 vCPUs (AMD EPYC), summing to 3 s.", "HSE06+SOC single point with band energies, 2 runs (2 atoms, 5×5×5 k-mesh, light settings): 7 s (bands at 20 k-points) and 15 s (bands at 28 k-points) on 16 vCPUs (AMD EPYC).", "BoltzTraP2, band interpolation and Boltzmann transport (2 atoms, 4 bands, 67 irreducible k-points): 7 s on 4 vCPUs (AMD EPYC).", "BoltzTraP2, band interpolation and search for valleys (2 atoms, 4 bands, 67 irreducible k-points): 4 s on 4 vCPUs (AMD EPYC).", "Together these used 8.3 vCPU-minutes."]}}